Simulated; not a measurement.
{"formula": "Ti6TaCo5", "space_group": "Immm", "property": "orbital make-up of the electronic states", "method": {"name": "r²SCAN, with Löwdin's projections of the states", "program": "our DFT code", "known_error": "In our tests on 61 crystals, our DFT code and VASP agreed within 0.05 eV on a centre and 1 point on a share nine times in ten, but another choice of orbitals often changes a share by 10 to 60% of itself, and typically moves a centre by 0.1 eV, or by 0.3 for an early metal's d and 0.7 for a metal's p."}, "notes": ["Our DFT code projects the states on free atoms' orbitals, made orthogonal by Löwdin's method, and our own script averages over energy, so counts and shares are approximate.", "A shell's centre is the mean energy of the middle 80% of its filled states, over all its element's atoms, and its marks are the means around their 10% and 90% points. Its count includes its share of the bonds, so a formally empty shell has one too.", "Energies are from the Fermi level, and states are counted down to −12 eV, or −17 for Ti 3d and Ta 5d. A shell may have gaps between its marks, so its centre is a mean and needn't be a level. Weight in a distant band can pull a mark far out, and the centre too.", "Densities of states are of both spins, and are converged to about 5%, except beside narrow peaks and in dips. Those at the Fermi level are averaged over about 0.1 eV, so beside a steep edge they take in its tail.", "The rest of the states lies in shells that aren't named, such as most elements' outer s, or in no orbital, as between the atoms. Most metals' empty p shells aren't projected on, so their neighbours' counts and shares take in part of that weight.", "These states are calculated without spin–orbit coupling, which would split Ta 5d.", "The remaining notes are on the crystal's structure and ground state.", "r²SCAN puts the magnetic metals Cr, Fe and Co too low in energy beside many of their compounds, so one that has been made can seem unstable, most of all where that element is among its competing phases.", "r²SCAN can give a metal moments that are too large, or that the real one lacks, and can choose the wrong order."], "structure": {"cell": {"a": 4.287, "b": 6.069, "c": 12.859}, "sites": [["Ti", "4g", 0, 0.2582, 0], ["Ti", "8l", 0, 0.2466, 0.3304], ["Ta", "2b", 0, 0.5, 0.5], ["Co", "2c", 0.5, 0.5, 0], ["Co", "4i", 0, 0, 0.1687], ["Co", "4j", 0.5, 0, 0.331]], "relaxed_in": "r²SCAN", "starting_structure": "a calculated one from the Alexandria database"}, "values": {"filled_shells": {"Ti 3d": {"electrons_per_atom": 2.9, "centre_eV": -1.98, "lower_mark_eV": -3.8, "upper_mark_eV": -0.4}, "Ta 5d": {"electrons_per_atom": 4.5, "centre_eV": -1.56, "lower_mark_eV": -3.7, "upper_mark_eV": -0.3}, "Co 3d": {"electrons_per_atom": 7.8, "centre_eV": -2.39, "lower_mark_eV": -3.7, "upper_mark_eV": -1.1}}, "states_at_the_fermi_level_per_eV_per_atom": 0.56, "mean_states_per_eV_per_atom_in_ranges_from_the_fermi_level": {"−1.5 to 0 eV": 1.05, "−0.3 to 0 eV": 0.74, "0 to 0.3 eV": 0.54, "0 to 1.5 eV": 1.11}, "shares_at_the_fermi_level_percent": {"Ti 3d": 49, "Co 3d": 19, "Ta 5d": 13, "the rest": 19}, "states_at_the_fermi_level_per_eV_per_atom_of_its_element": {"Ti 3d": 0.55, "Ta 5d": 0.91, "Co 3d": 0.26}}, "ground_state": {"method": "r²SCAN", "program": "our DFT code", "energy_above_hull_meV_per_atom": 86, "magnetic_order": "ferromagnetic"}, "notes_on_the_results": {"notes": ["Within 1.5 eV of the Fermi level the density of states, per eV and atom and averaged over about 0.1 eV, is highest (2.05) at +1.40 eV. Within 1.5 eV of the Fermi level it is lowest (0.53) at +0.10 eV."]}, "run_times": {"this_property": ["Our DFT code, r²SCAN single point with density of states (12 atoms, 9×9×9 k-mesh, 16×16×16 k-mesh for the density of states, spin-polarised): 4.6 min on 16 vCPUs (Intel Xeon)."]}}